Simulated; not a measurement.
{"formula": "(NH4)2NaRh(NO2)6", "space_group": "Fm-3", "property": "band gap under pressure", "method": {"name": "r²SCAN, from cells of slightly less and more volume with the shape and atoms relaxed, at 0 K", "program": "dft", "known_error": "In our tests of r²SCAN on nine mostly stiff crystals without moments, the gap's dE/d ln V was on average 1.0 eV from the measured one and its dE/dP 7 meV per GPa, though a soft crystal's error per GPa can be many times that."}, "notes": ["The remaining notes are on the crystal's structure and ground state.", "In our tests on compounds of Rh, Ir, Pd, Pt or Au with oxygen or a halogen, the gap in r²SCAN was typically 30 to 50% narrower than HSE06's, which may itself be too wide."], "caution": "Some of these results are doubtful; see the notes after them.", "values": {"gap_slope_with_pressure_meV_per_GPa": -22.0, "gap_slope_with_log_volume_eV": 0.57, "least_direct_gap_slope_with_log_volume_eV": 0.49, "hydrostatic_bulk_modulus_GPa": 26.1}, "structure": {"cell": {"a": 10.509}, "sites": [["Na", "4a", 0, 0, 0], ["Rh", "4b", 0.5, 0.5, 0.5], ["N", "8c", 0.25, 0.25, 0.25], ["N", "24e", 0.3039, 0, 0], ["H", "32f", 0.306, 0.306, 0.306], ["O", "48h", 0, 0.1018, 0.2451]], "relaxed_in": "r²SCAN", "starting_structure": "a calculated one from the Materials Project"}, "ground_state": {"method": "r²SCAN", "program": "dft", "energy_above_hull_meV_per_atom": 185, "band_gap_eV": 3.06, "magnetic_order": "none"}, "notes_on_the_results": {"notes": ["With 2% less and more volume (steps of 0.02 in ln V), and the shape and atoms relaxed, the pressure changes by +0.56 and −0.49 GPa, which is a bulk modulus of 26.1 GPa.", "The r²SCAN gap changes by −12 meV when squeezed and by +11 meV when stretched, so dE/d ln V is 0.57 eV and dE/dP is −22.0 meV per GPa.", "The least direct gap changes by −10 meV when squeezed and by +10 meV when stretched, so its dE/d ln V is 0.49 eV and its dE/dP is −18.6 meV per GPa.", "A small strain leads to a lower energy, so the structure may be unstable, and these results are for it with its symmetry kept.", "A slope of under 1 eV in the volume is within the method's error, so even its sign is unsure."]}, "run_times": {"this_property": ["r²SCAN relaxation in a fixed cell, 3 runs (30 atoms, 5×5×5 k-mesh): from 5 s (1 step) to 10 s (5 steps) on 16 vCPUs, summing to 25 s.", "r²SCAN single point with band energies, 3 runs (30 atoms, 3×3×3 k-mesh, bands at 11 k-points): 6 to 7 s each on 4 vCPUs (AMD EPYC), summing to 19 s.", "Together these used 7.9 vCPU-minutes."]}}